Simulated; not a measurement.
{"material": "amorphous Ge₀.₇Ga₀.₃O₁.₈₅ on 4H-SiC", "family": "amorphous insulators on GaN and silicon carbide", "design": {"channel": "4H-SiC", "host": "Ge", "guest": "Ga", "share": 0.3, "nitrogen": 0}, "what": "one cell of amorphous Ge₀.₇Ga₀.₃O₁.₈₅", "formula": "Ga12Ge28O74", "method": "Quenched from the melt with the learned potential PET-MAD, which also gave the vibrations, and relaxed with its cell in r²SCAN (our DFT code). The gap with vibrations is from one snapshot, so its difference from the gap at rest is noisy. A gap is at Γ. It passes over one filled level for every 20 anions, and up to as many empty ones that are spread over fewer than ten atoms. The optical permittivity is from r²SCAN in VASP.", "check_against_measurements": {"summary": "Barriers for holes were compared with 18 photoemission values from three groups, mostly of simple oxides on GaN. A change of insulator within one group's values was 0.63 eV off, against 1.03 eV for predicting no change, but among the metal oxides alone it was hardly better than predicting no change. Barriers for electrons failed the same check (1.6 eV off, no better than no change), and oxynitrides, the interface's own dipole and the other properties are unchecked.", "properties": {"barrier for holes": {"bar": "missed, with an error in a change of 0.63 eV, where 0.5 was allowed and predicting no change gives 1.03", "least_change_taken_as_resolved": "0.65 eV"}}, "failed": {"barrier for electrons": "an error in a change of 1.63 eV, against a bar of 0.50 and 1.60 for predicting no change"}}, "known_limit": "Against 12 measured cases on GaN and SiC, ten of this method's conduction edges were within about 0.8 eV, as often high as low. MgO's was about 3 eV too low, and that of an oxide of Al and Ti 1.5 eV too high. So a change in the barrier for electrons between insulators was no better than predicting none.", "caveats": ["By our own rule, a cell is partly crystallised if its cations' strongest Bragg peak is over half a perfect crystal's. Glassy ones have 0.15 to 0.4 of it, and some lie between.", "The hybrid's gaps of these glasses can miss those of real films by about 2 eV either way. Silica's is 9.9 eV against a measured 8.9 (Afanas'ev and Stesmans, 2000), and MgO's barriers on GaN are 2.3 eV for holes and 0.1 for electrons, against a measured 1.2 and 2.8 (Supardan and colleagues, 2019)."], "quench_ps": 15.0, "partly_crystallised": false, "density_g_cm3": 4.091, "optical_permittivity_zz": 2.825, "gap_ev": {"r2scan": 3.163, "hse06": 4.348, "dielectric_dependent_pbe0": 6.183, "dielectric_dependent_pbe0_with_vibrations": 6.015}, "cations": {"Ga": {"anions_around": 4.333, "median_bond_angstrom": 1.881}, "Ge": {"anions_around": 4.107, "median_bond_angstrom": 1.751}}, "largest_force_left_ev_angstrom": 0.03, "structure_from_learned_potential": {"lattice_angstrom": [[11.831, 0.0, 0.0], [0.0, 11.831, 0.0], [0.0, 0.0, 11.831]], "sites_fractional": [["O", 0.4566, 0.7077, 0.1356], ["O", 0.4229, 0.0483, 0.3814], ["O", 0.6415, 0.6369, 0.7109], ["Ge", 0.0871, 0.9098, 0.4073], ["Ga", 0.5775, 0.3002, 0.6143], ["O", 0.0453, 0.8154, 0.3032], ["O", 0.6234, 0.1833, 0.3636], ["Ge", 0.5376, 0.105, 0.4546], ["Ge", 0.3758, 0.9107, 0.4068], ["O", 0.98, 0.2043, 0.5755], ["Ga", 0.5241, 0.7154, 0.7956], ["O", 0.0958, 0.4932, 0.0933], ["O", 0.6774, 0.8255, 0.1065], ["Ga", 0.6619, 0.5116, 0.1733], ["Ge", 0.6315, 0.5638, 0.5811], ["Ga", 0.5684, 0.7837, 0.2317], ["Ge", 0.9705, 0.0511, 0.9718], ["O", 0.8298, 0.0012, 0.4557], ["Ge", 0.4587, 0.5878, 0.0429], ["O", 0.2327, 0.8933, 0.4087], ["O", 0.2827, 0.4912, 0.4638], ["O", 0.6218, 0.0046, 0.5269], ["Ge", 0.2314, 0.0715, 0.0115], ["Ge", 0.2318, 0.5055, 0.1493], ["O", 0.3825, 0.583, 0.745], ["O", 0.0856, 0.3347, 0.9106], ["O", 0.8596, 0.2515, 0.802], ["Ga", 0.9015, 0.0729, 0.3403], ["O", 0.2516, 0.7061, 0.9176], ["Ge", 0.8475, 0.2871, 0.9484], ["O", 0.5267, 0.6482, 0.9293], ["O", 0.1785, 0.1804, 0.6952], ["O", 0.4963, 0.9992, 0.7162], ["O", 0.6176, 0.8781, 0.3489], ["O", 0.1516, 0.7002, 0.6757], ["Ge", 0.4039, 0.4421, 0.7682], ["Ge", 0.7642, 0.1771, 0.7211], ["O", 0.3105, 0.3574, 0.8367], ["O", 0.6441, 0.6431, 0.2767], ["O", 0.6828, 0.3919, 0.2662], ["O", 0.7391, 0.6308, 0.5089], ["O", 0.4905, 0.1901, 0.5619], ["O", 0.0349, 0.8658, 0.5419], ["Ge", 0.422, 0.4628, 0.4906], ["O", 0.0328, 0.5763, 0.8724], ["O", 0.2484, 0.6183, 0.2413], ["O", 0.486, 0.1991, 0.9513], ["O", 0.4352, 0.3913, 0.6277], ["O", 0.8713, 0.2234, 0.356], ["O", 0.6268, 0.2395, 0.7573], ["Ge", 0.1807, 0.2947, 0.8055], ["Ge", 0.57, 0.3038, 0.2935], ["O", 0.4151, 0.8216, 0.2953], ["O", 0.0938, 0.05, 0.0652], ["Ge", 0.7726, 0.7207, 0.0445], ["O", 0.6341, 0.837, 0.7872], ["O", 0.5015, 0.5858, 0.5113], ["O", 0.05, 0.0461, 0.3708], ["O", 0.8109, 0.7273, 0.8972], ["Ga", 0.313, 0.7489, 0.1989], ["Ge", 0.8718, 0.2668, 0.494], ["O", 0.3235, 0.5243, 0.033], ["Ga", 0.7394, 0.979, 0.0993], ["O", 0.5275, 0.4787, 0.1103], ["O", 0.5292, 0.4209, 0.8455], ["O", 0.9127, 0.1816, 0.024], ["O", 0.0701, 0.4647, 0.3512], ["O", 0.2448, 0.9615, 0.6789], ["O", 0.8959, 0.4115, 0.5128], ["O", 0.7185, 0.8434, 0.5961], ["O", 0.991, 0.6305, 0.5107], ["O", 0.4241, 0.8645, 0.5383], ["Ge", 0.5822, 0.2922, 0.8945], ["Ge", 0.1127, 0.2665, 0.5886], ["Ge", 0.029, 0.7343, 0.6061], ["Ge", 0.7625, 0.6537, 0.3662], ["O", 0.8467, 0.9698, 0.9872], ["O", 0.3931, 0.7907, 0.751], ["Ga", 0.9678, 0.7136, 0.8715], ["Ge", 0.4886, 0.1403, 0.0892], ["O", 0.2256, 0.1603, 0.8906], ["Ga", 0.9122, 0.8369, 0.2378], ["O", 0.9199, 0.7382, 0.7151], ["Ga", 0.7603, 0.7513, 0.7346], ["O", 0.8468, 0.9816, 0.2196], ["O", 0.8179, 0.7906, 0.3682], ["O", 0.1307, 0.3801, 0.6829], ["Ga", 0.2683, 0.688, 0.7681], ["Ge", 0.1868, 0.8222, 0.9763], ["O", 0.2424, 0.952, 0.9158], ["Ge", 0.9579, 0.5152, 0.4281], ["O", 0.701, 0.2938, 0.9795], ["O", 0.4856, 0.2524, 0.1846], ["O", 0.3499, 0.0806, 0.0983], ["O", 0.046, 0.828, 0.9347], ["O", 0.892, 0.4209, 0.9857], ["O", 0.8634, 0.5581, 0.321], ["O", 0.7534, 0.2221, 0.5795], ["Ge", 0.7256, 0.9017, 0.4486], ["O", 0.6627, 0.4228, 0.5894], ["O", 0.6026, 0.0504, 0.1086], ["O", 0.2258, 0.8411, 0.1153], ["Ge", 0.1998, 0.4021, 0.3763], ["Ge", 0.3817, 0.917, 0.671], ["Ga", 0.167, 0.0423, 0.7851], ["O", 0.1794, 0.2784, 0.457], ["O", 0.8967, 0.7457, 0.1179], ["O", 0.2542, 0.386, 0.2399], ["Ge", 0.033, 0.4633, 0.9638], ["O", 0.0193, 0.0481, 0.8324], ["O", 0.7424, 0.0345, 0.7393], ["O", 0.7349, 0.5824, 0.0618], ["O", 0.4779, 0.369, 0.3937], ["Ge", 0.6336, 0.9503, 0.6776]]}, "structure_after_r2scan": {"lattice_angstrom": [[11.65, -0.102, 0.006], [-0.102, 12.192, -0.033], [0.006, -0.033, 11.587]], "sites_fractional": [["O", 0.4546, 0.7083, 0.132], ["O", 0.4259, 0.0443, 0.3811], ["O", 0.6408, 0.6476, 0.7117], ["Ge", 0.0899, 0.9123, 0.4087], ["Ga", 0.5764, 0.3062, 0.6106], ["O", 0.0506, 0.8237, 0.2978], ["O", 0.624, 0.1865, 0.3616], ["Ge", 0.5386, 0.1085, 0.4562], ["Ge", 0.3813, 0.9096, 0.4087], ["O", 0.9811, 0.2182, 0.5688], ["Ga", 0.5295, 0.7263, 0.8025], ["O", 0.0917, 0.4939, 0.0871], ["O", 0.6739, 0.8244, 0.1057], ["Ga", 0.6643, 0.5159, 0.1801], ["Ge", 0.6354, 0.5649, 0.5863], ["Ga", 0.5668, 0.7819, 0.2332], ["Ge", 0.9639, 0.0512, 0.9701], ["O", 0.8312, 0.0058, 0.4584], ["Ge", 0.4598, 0.5877, 0.0429], ["O", 0.2359, 0.8949, 0.4213], ["O", 0.2834, 0.4924, 0.4576], ["O", 0.6209, 0.0091, 0.5285], ["Ge", 0.2265, 0.0669, 0.0154], ["Ge", 0.2303, 0.5077, 0.141], ["O", 0.3649, 0.5685, 0.7485], ["O", 0.0857, 0.335, 0.9059], ["O", 0.8607, 0.2502, 0.7981], ["Ga", 0.9056, 0.0746, 0.3409], ["O", 0.2548, 0.7095, 0.9294], ["Ge", 0.8469, 0.2835, 0.9472], ["O", 0.5303, 0.6414, 0.9251], ["O", 0.1747, 0.1743, 0.6913], ["O", 0.492, 0.9927, 0.7237], ["O", 0.6171, 0.8799, 0.3478], ["O", 0.151, 0.7146, 0.6862], ["Ge", 0.4005, 0.4366, 0.775], ["Ge", 0.7598, 0.1813, 0.7158], ["O", 0.321, 0.3358, 0.8403], ["O", 0.6455, 0.6482, 0.2815], ["O", 0.6864, 0.3955, 0.2682], ["O", 0.7479, 0.6304, 0.5143], ["O", 0.4897, 0.1924, 0.5637], ["O", 0.0293, 0.8602, 0.5392], ["Ge", 0.4225, 0.4631, 0.4921], ["O", 0.0317, 0.5722, 0.8631], ["O", 0.2425, 0.6197, 0.2332], ["O", 0.4858, 0.19, 0.9489], ["O", 0.4336, 0.3918, 0.6292], ["O", 0.8749, 0.2208, 0.3474], ["O", 0.6235, 0.2429, 0.7552], ["Ge", 0.1847, 0.2845, 0.8065], ["Ge", 0.5729, 0.3055, 0.2933], ["O", 0.4137, 0.8182, 0.2969], ["O", 0.086, 0.0443, 0.068], ["Ge", 0.7706, 0.7217, 0.0451], ["O", 0.6384, 0.8437, 0.7944], ["O", 0.5054, 0.5827, 0.5113], ["O", 0.055, 0.0456, 0.376], ["O", 0.8105, 0.726, 0.8958], ["Ga", 0.3097, 0.7484, 0.1964], ["Ge", 0.8712, 0.2736, 0.4848], ["O", 0.3246, 0.5218, 0.0225], ["Ga", 0.7332, 0.9762, 0.1013], ["O", 0.5236, 0.4868, 0.1225], ["O", 0.5292, 0.4185, 0.8535], ["O", 0.9129, 0.1805, 0.022], ["O", 0.0663, 0.4535, 0.3482], ["O", 0.2432, 0.9584, 0.6777], ["O", 0.8821, 0.416, 0.5003], ["O", 0.7168, 0.8501, 0.5976], ["O", 0.0104, 0.6201, 0.5122], ["O", 0.4302, 0.8613, 0.5409], ["Ge", 0.5784, 0.2899, 0.896], ["Ge", 0.122, 0.2651, 0.5824], ["Ge", 0.0316, 0.7325, 0.6027], ["Ge", 0.7675, 0.6626, 0.3699], ["O", 0.8384, 0.9713, 0.9845], ["O", 0.3922, 0.7823, 0.7522], ["Ga", 0.969, 0.7068, 0.867], ["Ge", 0.4873, 0.138, 0.091], ["O", 0.2167, 0.1541, 0.8935], ["Ga", 0.9133, 0.8436, 0.2372], ["O", 0.9184, 0.7335, 0.7098], ["Ga", 0.7611, 0.7578, 0.7326], ["O", 0.8465, 0.982, 0.2201], ["O", 0.8206, 0.7973, 0.3737], ["O", 0.1492, 0.3727, 0.6803], ["Ga", 0.2661, 0.6786, 0.778], ["Ge", 0.1852, 0.8245, 0.9786], ["O", 0.2404, 0.9518, 0.9171], ["Ge", 0.9582, 0.5163, 0.4235], ["O", 0.6991, 0.2881, 0.9831], ["O", 0.4894, 0.2544, 0.1798], ["O", 0.3452, 0.0822, 0.1047], ["O", 0.044, 0.821, 0.9328], ["O", 0.8891, 0.4164, 0.9803], ["O", 0.8686, 0.572, 0.3172], ["O", 0.7501, 0.2295, 0.5726], ["Ge", 0.7255, 0.9074, 0.4495], ["O", 0.664, 0.4293, 0.6053], ["O", 0.5964, 0.0457, 0.1137], ["O", 0.2266, 0.8472, 0.12], ["Ge", 0.2017, 0.4011, 0.3695], ["Ge", 0.3788, 0.9082, 0.6749], ["Ga", 0.1635, 0.0395, 0.7819], ["O", 0.1913, 0.2782, 0.4486], ["O", 0.8953, 0.7485, 0.121], ["O", 0.2571, 0.3917, 0.2303], ["Ge", 0.031, 0.4606, 0.9544], ["O", 0.0136, 0.0402, 0.8286], ["O", 0.7389, 0.0433, 0.7399], ["O", 0.7349, 0.5862, 0.0641], ["O", 0.4831, 0.3672, 0.3999], ["Ge", 0.6323, 0.9538, 0.6814]]}, "run_times": ["r²SCAN and HSE06 on the channel's crystal in our DFT code (8 atoms): 8 s on 16 vCPUs (Intel Xeon).", "melt, quench and vibrations of the glass with PET-MAD, 6 runs (114 atoms): 1,743 to 1,894 s each on 4 vCPUs (AMD EPYC).", "r²SCAN relaxation of the glass in our DFT code, 6 runs (114 atoms): 150 to 1,273 s each on 16 vCPUs (Intel Xeon).", "levels of the glass in our DFT code, once with HSE06 and twice with dielectric-dependent PBE0, 6 runs (114 atoms): 797 to 2,028 s each on 16 vCPUs (AMD EPYC, Intel Xeon).", "melt and quench of the insulator on the channel with PET-MAD, 10 runs (294 atoms): 966 to 7,443 s each on 16 vCPUs (AMD EPYC, Intel Xeon).", "r²SCAN relaxation of the stack in our DFT code, 10 runs (390 atoms): 240 to 1,177 s each on 16 vCPUs (Intel Xeon)."]}